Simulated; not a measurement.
{"formula": "Ba3LaTi2O9", "space_group": "P-3m1", "property": "relaxed structure and formation energy", "method": {"name": "r²SCAN", "program": "dft", "known_error": "On oxides and halides in our tests, it missed measured formation enthalpies by 0.07 eV per atom and volumes by 1% on average. Its competing phases and elements may have used any of our builds. Put on one zero, their energies agreed within 0.13 meV per atom in nine of ten, but about one magnetic run in fifty ended in another state."}, "notes": ["A learned potential took the relaxation's first steps, and DFT finished it. No distortion of lower symmetry was looked for, except any that an order of spins or orbitals brings, so the crystal may be unstable against one.", "The hull is built from a list of measured and predicted phases of these elements, in the same method. Most of those were relaxed by a learned potential and then loosely by DFT, which in a few left the potential's cell as it was.", "In our tests the cohesive energies of 22 transition metals missed by 0.4 eV per atom on average, and a compound carries its elements' errors in proportion.", "The states at the Fermi level are averaged over about 0.1 eV.", "A label such as Ba1 counts that element's sites, in the structure's order.", "The formation energy is relative to bcc Ba, double hcp La, ω-Ti (lower in r²SCAN than its usual form) and O₂ molecules.", "Our list of phases has no other structure of this formula, so none was compared.", "r²SCAN can give a metal moments that are too large, or that the real one lacks, and can choose the wrong order."], "caution": "Some of these results are doubtful; see the notes after them.", "structure": {"cell": {"a": 5.895, "c": 7.529}, "sites": [["Ba", "1a", 0, 0, 0], ["Ba", "2d", "1/3", "2/3", 0.293], ["La", "1b", 0, 0, 0.5], ["Ti", "2d", "1/3", "2/3", 0.83], ["O", "3e", 0.5, 0, 0], ["O", "6i", 0.1777, 0.8223, 0.6993]], "relaxed_in": "r²SCAN", "before_relaxation": {"source": "a calculated one from the Alexandria database", "space_group": "P-3m1", "cell": {"a": 5.953, "c": 7.59}, "sites": [["Ba", "1a", 0, 0, 0], ["Ba", "2d", "1/3", "2/3", 0.2911], ["La", "1b", 0, 0, 0.5], ["Ti", "2d", "1/3", "2/3", 0.8279], ["O", "3e", 0.5, 0, 0], ["O", "6i", 0.1774, 0.8226, 0.6977]]}}, "values": {"formation_energy_eV_per_atom": -3.204, "energy_above_hull_meV_per_atom": 94, "cohesive_energy_eV_per_atom": 6.2, "band_gap_eV": 0.0, "states_at_fermi_level_per_eV_per_atom": 0.35, "unenhanced_sommerfeld_coefficient_mJ_per_K2_per_mol_of_atoms": 0.82, "density_g_per_cm3": 5.79, "volume_Å3_per_atom": 15.11, "magnetic_order": "ferromagnetic", "kind_of_order_is_decided_in_this_method": false, "net_moment_μB_per_formula_unit": 1.0, "dimensions_of_bonding": 3, "is_polar": false, "nearest_neighbours_Å": {"Ti–O": 1.87, "La–O": 2.35, "Ba–O": 2.79}, "neighbours": {"Ba1": "12 O (6 at 2.90 and 6 at 2.95 Å) [BaO₁₂ cuboctahedron]", "Ba2": "12 O (3 at 2.79, 6 at 2.95 and 3 at 3.45 Å) [BaO₁₂ cuboctahedron]", "La": "6 O at 2.35 Å [LaO₆ octahedron, angles 84 to 96°]", "Ti": "6 O (3 at 1.87 and 3 at 2.13 Å) [TiO₆ octahedron, uneven bonds, angles 88 to 95°]", "O1": "2 Ti at 2.13 Å (180° apart) and 4 Ba (2 at 2.79 and 2 at 2.95 Å)", "O2": "1 Ti at 1.87 Å, 1 La at 2.35 Å and 4 Ba (1 at 2.90, 2 at 2.95 and 1 at 3.45 Å)"}, "shortest_distances_of_other_pairs_Å": {"Ba–Ti": 3.49, "Ba–La": 3.74}, "lowest_mixture_of_other_formulas": [{"formula": "Ba2TiO4", "space_group": "P2_1/c", "share_of_atoms": 0.467, "formation_energy_eV_per_atom": -3.286, "structure_is_from": "the Materials Project"}, {"formula": "BaTiO3", "space_group": "R3m", "share_of_atoms": 0.333, "formation_energy_eV_per_atom": -3.408, "structure_is_from": "the Materials Project"}, {"formula": "La2O2(O2)", "space_group": "C2/m", "share_of_atoms": 0.2, "formation_energy_eV_per_atom": -3.141, "structure_is_by_analogy": true}], "energy_above_that_mixture_meV_per_atom": 94}, "notes_on_the_results": {"notes": ["Through its 12 O, Ba1 shares faces with 6 Ba, 2 La and 6 Ti, and corners with 12 Ba. Through its 12 O, Ba2 shares faces with 6 Ba, 3 La and 5 Ti, and corners with 12 Ba. Through its 6 O, La shares faces with 8 Ba, and corners with 6 Ti. Through its 6 O, Ti shares faces with 8 Ba, and corners with 3 La and 3 Ti (Ti–O–Ti 180°).", "The magnetic order is undecided, since the lowest states are too close to rank with confidence.", "Its Fermi level lies about 0.2 eV below a gap of about 3.0 eV, with 1 hole between them for every 15 atoms. The crystal's carriers and moments are those of holes in its anions' p bands. A functional without exact exchange spreads such holes too far, and so can a hybrid on the same symmetric structure. A real crystal would probably trap them, on single anions or in bonds between two, and not be a magnetic metal."]}, "run_times": {"relaxation_and_ground_state": ["The learned potential PET-MAD, first guess at the structure, which DFT may not use (15 atoms): 11 s on 4 vCPUs (Intel Xeon).", "r²SCAN single point, 6 runs (15 atoms): from 13 s (100 k-points, light settings) to 35 s (100 k-points, spin-polarised, light settings) on 4 vCPUs (Intel Xeon), summing to 2.3 min.", "r²SCAN single point, 10 runs (spin-polarised): from 6 s (30 atoms, 50 k-points, light settings) to 69 s (30 atoms, 72 k-points, light settings) on 16 vCPUs, summing to 5.4 min.", "r²SCAN relaxation (15 atoms, 240 k-points, spin-polarised, 6 steps): 16 s on 16 vCPUs (AMD EPYC).", "r²SCAN single point with band energies, 2 runs (15 atoms, 486 k-points, spin-polarised): 19 s (bands at 117 k-points) and 23 s (bands at 18 k-points) on 16 vCPUs.", "Together these used 1.9 vCPU-hours."]}}